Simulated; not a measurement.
{"formula": "Sr3Fe2WO9", "space_group": "C2/m", "property": "electronic permittivity and Born charges", "method": {"name": "HSE06 perturbation theory, with the ions held, on the structure from r²SCAN+U (U = 2.5 eV on Fe and 3 eV on W), in its magnetic order", "program": "dft", "known_error": "In our tests of HSE06 on 15 magnetic insulators, beside four in which it gave no value or didn't finish, the electronic permittivity was typically 6% from the measured one, and no crystal's mean error was much over 10%, except in two compounds of Eu, whose values were 20 and 51% too high."}, "notes": ["The indices and the reflectance, at normal incidence, hold well below the gap and above the vibrations, and the polarisability is by Clausius and Mossotti's relation. A single permittivity is a mean over directions, and the single index and the reflectance follow from the mean electronic permittivity. The principal indices are listed lowest first, and the birefringence is their spread.", "Tensors have x along a and y in the plane of a and b, and a Born tensor is that of the atom at its site's listed position, with a row for each direction of the field. An element's sites are numbered in the structure's order.", "The structure's stability wasn't tested in HSE06.", "The values leave out spin–orbit coupling.", "The remaining notes are on the crystal's structure and ground state.", "In our tests on oxides, the gap in r²SCAN with a U missed measured ones by 0.5 eV on average, and was about as often too wide as too narrow.", "r²SCAN+U can choose the wrong magnetic order, or give one to a crystal that really has none."], "structure": {"cell": {"a": 17.591, "b": 7.945, "c": 5.555, "beta": 108.25}, "sites": [["Sr", "4g", 0, 0.233, 0], ["Sr", "8j", 0.159, 0.2408, 0.657], ["Fe", "2c", 0, 0, 0.5], ["Fe", "2d", 0, 0.5, 0.5], ["Fe", "4i", 0.1641, 0, 0.164], ["W", "4i", 0.3326, 0, 0.8348], ["O", "4h", 0, 0.2555, 0.5], ["O", "4i", 0.0778, 0, 0.3056], ["O", "4i", 0.0936, 0, 0.8237], ["O", "4i", 0.2419, 0, 0.5362], ["O", "4i", 0.2661, 0, 0.0486], ["O", "4i", 0.4014, 0, 0.6253], ["O", "4i", 0.4257, 0, 0.1282], ["O", "8j", 0.1694, 0.2585, 0.169]], "relaxed_in": "r²SCAN+U (U = 2.5 eV on Fe and 3 eV on W)", "starting_structure": "a guess, made by putting other elements into another crystal's structure, and relaxing or resizing it with learned potentials"}, "values": {"electronic_permittivity": 4.83, "refractive_index": 2.2, "principal_refractive_indices": [2.185, 2.199, 2.205], "birefringence": 0.02, "reflectance_below_the_gap": 0.14, "electronic_polarisability_Å3_per_formula_unit": 24.7, "electronic_permittivity_tensor": [[4.81, 0, -0.04], [0, 4.84, 0], [-0.04, 0, 4.83]], "born_charges_e": [{"site": "Sr1", "mean": 2.53, "tensor": [[2.62, 0, 0.06], [0, 2.62, 0], [0.1, 0, 2.35]]}, {"site": "Sr2", "mean": 2.56, "tensor": [[2.46, -0.08, -0.07], [-0.13, 2.61, -0.06], [0, -0.1, 2.6]]}, {"site": "Fe1", "mean": 4.45, "tensor": [[4.38, 0, -0.2], [0, 4.58, 0], [0.05, 0, 4.4]]}, {"site": "Fe2", "mean": 4.69, "tensor": [[4.62, 0, 0.4], [0, 4.84, 0], [-0.38, 0, 4.61]]}, {"site": "Fe3", "mean": 4.56, "tensor": [[4.46, 0, 0.14], [0, 4.62, 0], [-0.35, 0, 4.61]]}, {"site": "W", "mean": 8.16, "tensor": [[8.19, 0, -0.31], [0, 8.09, 0], [0.25, 0, 8.2]]}, {"site": "O1", "mean": -2.78, "tensor": [[-2.17, 0, -0.07], [0, -4.08, 0], [0, 0, -2.1]]}, {"site": "O2", "mean": -2.66, "tensor": [[-3.39, 0, 0.69], [0, -2.14, 0], [0.85, 0, -2.45]]}, {"site": "O3", "mean": -2.63, "tensor": [[-2.26, 0, -0.53], [0, -2.16, 0], [-0.64, 0, -3.47]]}, {"site": "O4", "mean": -2.86, "tensor": [[-2.66, 0, -1.48], [0, -1.81, 0], [-1.47, 0, -4.11]]}, {"site": "O5", "mean": -2.84, "tensor": [[-4.15, 0, 1.47], [0, -1.78, 0], [1.4, 0, -2.6]]}, {"site": "O6", "mean": -2.81, "tensor": [[-4.04, 0, 1.47], [0, -1.73, 0], [1.45, 0, -2.67]]}, {"site": "O7", "mean": -2.78, "tensor": [[-2.63, 0, -1.41], [0, -1.68, 0], [-1.46, 0, -4.04]]}, {"site": "O8", "mean": -2.78, "tensor": [[-1.7, -0.07, 0.01], [-0.02, -4.93, 0.02], [0.02, -0.04, -1.71]]}]}, "ground_state": {"method": "r²SCAN+U", "program": "dft", "energy_above_hull_meV_per_atom": 0, "magnetic_order": "antiferromagnetic"}, "run_times": {"this_property": ["HSE06 single point (60 atoms, 8 k-points, spin-polarised): 94 s on 16 vCPUs (Intel Xeon).", "HSE06 DFPT permittivity and Born charges with their ground state (60 atoms, 8 k-points, further k-points of its own for the field's response, spin-polarised): 38 min on 32 vCPUs (Intel Xeon).", "Together these used 20 vCPU-hours."]}}